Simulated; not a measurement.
{"formula": "BaMgAsF", "space_group": "P4/nmm", "property": "large polarons", "method": {"name": "r²SCAN, by Fröhlich's model and Feynman's solution of it, from the band masses, the Born charges and the vibrations at Γ", "program": "dft", "known_error": "In our tests on six simple semiconductors and halides, the electrons' coupling lay within 20% of the value that follows from measurements in five (listed by Devreese, arXiv:cond-mat/0004497) and was half of it in CuCl (whose measured phonon we took from memory), and holes, edges of d or f bands and compounds of Pb, Bi or Po weren't tested."}, "notes": ["Spin–orbit coupling is left out. Where an edge is made of the levels of As, other than s levels, it can change that carrier's mass severalfold, and the other values change with the mass.", "Masses are in electron masses, at the polar phonons' energy from each band edge, and α is the Fröhlich coupling. The model leaves out short-range forces, which can trap a carrier whatever its α.", "The remaining notes are on the crystal's structure and ground state.", "The gap in r²SCAN is typically 20 to 30% too narrow, by our tests."], "structure": {"origin_choice": 2, "cell": {"a": 4.397, "c": 9.608}, "sites": [["Ba", "2c", 0.25, 0.25, 0.346], ["Mg", "2a", 0.75, 0.25, 0], ["As", "2c", 0.25, 0.25, 0.8401], ["F", "2b", 0.75, 0.25, 0.5]], "relaxed_in": "r²SCAN", "starting_structure": "a calculated one, made by putting other elements into a structure from the Materials Project or the Crystallography Open Database and relaxing it with the learned potential PET-OMat"}, "values": {"electron_frohlich_coupling": 1.75, "electron_polaron_binding_meV": 49, "electron_polaron_mass_m_e": 0.65, "hole_frohlich_coupling": 3.37, "hole_polaron_binding_meV": 98, "hole_polaron_mass_m_e": null, "mean_longitudinal_polar_phonon_meV": 27}, "ground_state": {"method": "r²SCAN", "program": "dft", "energy_above_hull_meV_per_atom": 0, "magnetic_order": "none"}, "notes_on_the_results": {"notes": ["ε∞ is 5.48 and ε₀ is 13.5, and 1/ε∞ − 1/ε₀, as a mean over directions, is 0.110. The longitudinal polar modes that screen most lie between 11 and 40 meV. One mean stands for them only roughly.", "Electrons, at Γ: the conductivity mass is 0.46, and α uses ⟨√m⟩² = 0.47. Summed over the polar modes, α is 1.75, and with a mean phonon of 27 meV the length √(ħ/2mω) is 17.2 Å. The polaron is bound by 49.2 meV, and its mass is 0.65.", "Holes, at Γ: the conductivity mass is 0.78, and α uses ⟨√m⟩² = 1.6, over 2 bands. Summed over the polar modes, α is 3.37, and with a mean phonon of 28 meV the length √(ħ/2mω) is 9.2 Å. The polaron is bound by 98.0 meV, and its mass is 2.0. With the band's anisotropy, the coupling adds to the polaron's mass, to first order, as α = 4.09 would in a round band. The bands' mixing, which is left out, would make the polaron heavier. By direction and band, the masses run from about 0.22 to 38 or more, so one mass stands for them only roughly. The band is no ellipsoid, and by a rough estimate its warping could change the polaron's mass by over a fifth. So the polaron's mass counts as no value.", "Each band within 0.12 eV of an edge is calculated out to 0.4 Å⁻¹ from it, and interpolated smoothly between the calculated directions. The conductivity mass is from the carriers' mean squared speed in those bands, by Boltzmann's weights. Their kT is set to two fifths of the phonons' energy, so that a parabolic band's current would be carried at that energy.", "For the coupling and the range of masses, a band is taken as a parabola in each direction, which understates α and the polaron's mass where it flattens further out. Where it doesn't reach the phonons' energy, the parabola is fitted where it comes nearest to that, and is rough. In the coupling, a split-off band counts by its Boltzmann factor at 300 K, or is left out if it's over 0.04 eV away and flat in some direction. A polaron's mass is the conductivity mass times the factor that Feynman's whole solution gives for the ellipsoid that best fits its band."]}, "run_times": {"this_property": ["r²SCAN DFPT Γ-point phonons, permittivity and Born charges with their ground state (8 atoms, 72 k-points, further k-points of its own for the field's response): 32 s on 16 vCPUs (AMD EPYC).", "r²SCAN single point with band energies (8 atoms, 64 k-points, bands at 49 k-points): 13 s on 4 vCPUs (Intel Xeon).", "r²SCAN single point with band energies (8 atoms, 64 k-points, bands at 169 k-points): 9 s on 4 vCPUs (Intel Xeon).", "Together these used 10 vCPU-minutes."]}}